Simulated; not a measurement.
{"formula": "CaLa5Sb6", "space_group": "C2/m", "property": "Mössbauer parameters", "of": {"nucleus": "121Sb"}, "method": {"name": "r²SCAN+rVV10", "program": "dft", "known_error": "In our tests its isomer shifts missed 16 measured ones by 0.5 mm/s on average, and its quadrupole couplings missed 83 measured ones of various elements, three of them Sb's, by 10% in the median."}, "notes": ["The parameters are for atoms at rest. Velocities are for the γ ray of 37.13 keV. The coupling is eQVzz, for the ground level's tabulated quadrupole moment Q of −543 mb (Stone, IAEA, INDC(NDS)-0833, 2021). A site's number counts its element's sites in the structure's order.", "The isomer shift is against InSb, from the density at the nucleus by a straight line that is fitted to the measured shifts of 16 sites. In our tests that line put InSb itself at +0.47 mm/s, and not at zero. How well it ranks similar crystals hasn't been tested.", "Spin–orbit coupling is left out, which can move the gradients at and beside Sb. In our tests it moved some heavy elements' by next to nothing, and Bi's in Bi₂Se₃ by over half.", "Where the asymmetry is near 1, the signs and Vzz's axis say little."], "caution": "Some of these results are doubtful; see the notes after them.", "structure": {"cell": {"a": 7.978, "b": 13.806, "c": 7.98, "beta": 109.52}, "sites": [["Ca", "2a", 0, 0, 0], ["La", "2d", 0, 0.5, 0.5], ["La", "4g", 0, 0.3332, 0], ["La", "4h", 0, 0.1665, 0.5], ["Sb", "4i", 0.2504, 0, 0.7498], ["Sb", "8j", 0.25, 0.3331, 0.7507]], "relaxed_in": "r²SCAN+rVV10", "starting_structure": "a calculated one from the Alexandria database"}, "values": {"sites": {"Sb1": {"isomer_shift_mm_per_s": 0.87, "quadrupole_coupling_mm_per_s": 0.41, "Vzz_1e21_V_per_m2": -0.93, "asymmetry": 0.96, "Vzz_axis": "along b"}, "Sb2": {"isomer_shift_mm_per_s": 0.87, "quadrupole_coupling_mm_per_s": -0.41, "Vzz_1e21_V_per_m2": 0.93, "asymmetry": 0.45, "Vzz_axis": "at 77° to its shortest bond (to La)"}}, "mean_isomer_shift_mm_per_s": 0.87}, "ground_state": {"method": "r²SCAN+rVV10", "program": "dft", "energy_above_hull_meV_per_atom": 41, "magnetic_order": "none"}, "notes_on_the_results": {"notes": ["At Sb1, a coarser mesh of k-points changes the quadrupole coupling by 0.04 mm/s.", "At Sb2, a coarser mesh of k-points changes the quadrupole coupling by 0.05 mm/s.", "By Löwdin's projections, Sb1's valence shell holds 1.57 s and 3.92 p electrons, of which the p orbital along the axis of Vzz holds 1.30 electrons, and the two across it 1.31 each on average; Sb2's valence shell holds 1.57 s and 3.92 p electrons, of which the p orbital along the axis of Vzz holds 1.33 electrons, and the two across it 1.30 each on average. These counts move charge from anions to cations, so they compare only between sites with like neighbours, and to about 0.03 electron. In our tests an imbalance of under 0.2 electron followed the gradient poorly. In a few test crystals an s electron was worth about −19 mm/s of shift, and a p electron +1."]}, "run_times": {"this_property": ["r²SCAN+rVV10 single point with electric field gradients, 2 runs (12 atoms): 18 s (240 k-points) and 34 s (8×8×8 k-mesh) on 16 vCPUs (AMD EPYC).", "r²SCAN+rVV10 single point (12 atoms, 240 k-points): 29 s on 16 vCPUs (AMD EPYC).", "Together these used 22 vCPU-minutes."]}}